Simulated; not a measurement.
{"formula": "BaCuSF", "space_group": "P4/nmm", "property": "the gap in a hybrid made for molecules, with unscreened exchange at long range", "method": {"name": "a long-range corrected hybrid, starting from the crystal as relaxed in r²SCAN", "program": "dft", "settings": {"hybrid": "CAM-B3LYP"}, "run_in": "CAM-B3LYP", "as_run": ["The DFT code calculated the crystal as relaxed in r²SCAN, with no atom moved, in CAM-B3LYP, which has 19% exact exchange at short range and 65% at long range, with parameters fitted to molecules."], "in_general": "CAM-B3LYP (Yanai et al., 2004) and LC-ωPBE (Vydrov and Scuseria, 2006) lack a crystal's screening. Spin–orbit coupling and zero-point motion are left out. Allowing for those, in our tests CAM-B3LYP's gaps were 1 to 3 eV too wide in semiconductors and main-group oxides, and LC-ωPBE's 4 to 5, reaching 5 and 7 with partly filled d shells. CAM-B3LYP was within about 1 eV in alkali halides and alkaline-earth fluorides. The DFT code gives the levels and the moments. Our own scripts find the band edges, taking levels between the k-mesh's points from a like hybrid of shorter range."}, "notes": ["The DFT code calculated the crystal as relaxed in r²SCAN, with no atom moved, in CAM-B3LYP, which has 19% exact exchange at short range and 65% at long range, with parameters fitted to molecules."], "structure": {"origin_choice": 2, "cell": {"a": 4.092, "c": 9.071}, "sites": [["Ba", "2c", 0.25, 0.25, 0.3209], ["Cu", "2a", 0.75, 0.25, 0], ["S", "2c", 0.25, 0.25, 0.8568], ["F", "2b", 0.75, 0.25, 0.5]], "relaxed_in": "r²SCAN", "starting_structure": "a calculated one from the Materials Project"}, "values": {"band_gap_by_CAM-B3LYP_in_eV": 5.64}, "notes_on_the_results": {"notes": ["Band gap (CAM-B3LYP): 5.64 eV, direct, at Γ. r²SCAN's own gap is 1.86 eV, and direct."]}, "run_times": {"this_calculation": ["CAM-B3LYP single point (8 atoms, 64 k-points): 18 s on 16 vCPUs (AMD EPYC)."]}}